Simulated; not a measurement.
{"material": "YPb₂ on InP(001)", "family": "metallic compounds on III–V and II–VI semiconductors", "design": {"semiconductor": "InP", "face": "(001)", "contact": "YPb2"}, "method": "Our DFT code. The contact is strained by up to 7% to fit the semiconductor's face, in up to eight orientations. For each, the learned potential PET-MAD searches where the two crystals end and how their outer atoms lie. Cells are ranked by its interface energy plus its energy for straining 1 nm of the contact. The lowest four, of those within 0.4 J/m² of the lowest, are relaxed in r²SCAN with PAW at 480 eV. Each alternates semiconductor and contact, with no vacuum and two interfaces, which are searched separately. Unless the face is polar, its barrier is the mean of the two. The electrostatic potential in the semiconductor's middle places the bulk's HSE06 band edges against r²SCAN's Fermi level, and the result is the mean over the cells. A cell's k-mesh is shifted to leave out the zone's centre and its other high-symmetry points, so that r²SCAN's narrow gap holds the Fermi level back less. VASP supplied the edges' small steps from the k-mesh to the true extrema, and the valence edge's rise by spin–orbit coupling.", "check_against_measurements": {"summary": "This method failed its comparison with measurements on such contacts. Against 47 published barriers of cleanly laid contacts on III–V crystals, nearly all pure metals and two on an antimony-covered face, it was 0.30 eV off (root mean square), and 0.19 eV too low on average. The difference between two contacts on one crystal was 0.22 eV off, which is worse than the 0.17 eV of predicting none, though the difference between two semiconductors under one metal did beat that. These compounds, the ordered alloys and interface energies are unchecked. So these values are this method's, and aren't known to be a real contact's.", "properties": {}}, "no_result": "1 of its 1 searches gave no sound cell, as atoms overlapped or sank too deep into the semiconductor, no metal was left, or their runs were lost.", "run_times": ["structure search with the learned potential PET-MAD (134 atoms): 712 s on 16 vCPUs (AMD EPYC)."]}